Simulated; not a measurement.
{"formula": "Ba2SrTaO6", "space_group": "P2_1/c", "property": "electric field gradients and quadrupole couplings", "method": {"name": "r²SCAN", "program": "dft", "known_error": "In our tests on 74 crystals, none a known magnet or with a U, 83 quadrupole couplings lay typically 10% from the measured ones, but small ones can be far off, and in four salts with nearly degenerate d orbitals Fe's Mössbauer splittings were mostly 1.6 to 3 times too large."}, "notes": ["The gradients are for atoms at rest. Vzz is the tensor's principal value of largest size. A coupling is the size of eQVzz/h, for the isotope's tabulated quadrupole moment Q (Stone, IAEA, INDC(NDS)-0833, 2021). A site's number counts its element's sites in the structure's order.", "Spin–orbit coupling is left out, which can move the gradients at and beside Ta. In our tests it moved some heavy elements' by next to nothing, and Bi's in Bi₂Se₃ by over half.", "The gradients are those of the magnetic state, whose order, uneven filling of the orbitals or slight distortion can give a site a gradient or an asymmetry that the structure's symmetry forbids. Where it makes a site's atoms differ, the largest is given. An NQR line leaves out the hyperfine field of that order, which would split it.", "The remaining notes are on the crystal's structure and ground state.", "r²SCAN can give a metal moments that are too large, or that the real one lacks, and can choose the wrong order."], "caution": "Some of these results are doubtful; see the notes after them.", "structure": {"cell": {"a": 6.133, "b": 6.183, "c": 10.583, "beta": 125.06}, "sites": [["Ba", "4e", 0.2586, 0.031, 0.7492], ["Sr", "2a", 0, 0, 0], ["Ta", "2d", 0.5, 0, 0.5], ["O", "4e", 0.1999, 0.0236, 0.2777], ["O", "4e", 0.2851, 0.6949, 0.0382], ["O", "4e", 0.355, 0.2462, 0.0459]], "relaxed_in": "r²SCAN", "starting_structure": "a calculated one from the Alexandria database"}, "values": {"sites": {"Ba": {"Vzz_1e21_V_per_m2": -5.96, "asymmetry": 0.23, "isotope": "137Ba", "quadrupole_coupling_size_MHz": 34.0, "highest_NQR_line_MHz": 17.2}, "Sr": {"Vzz_1e21_V_per_m2": 2.43, "asymmetry": 0.73, "isotope": "87Sr", "quadrupole_coupling_size_MHz": 17.9, "highest_NQR_line_MHz": 2.85}, "Ta": {"Vzz_1e21_V_per_m2": -4.02, "asymmetry": 0.88, "isotope": "181Ta", "quadrupole_coupling_size_MHz": 308, "highest_NQR_line_MHz": 60.6}, "O1": {"Vzz_1e21_V_per_m2": 4.37, "asymmetry": 0.41, "Vzz_axis": "at 88° to its shortest bond (to Ta)", "isotope": "17O", "quadrupole_coupling_size_MHz": 2.7, "highest_NQR_line_MHz": 0.786}, "O2": {"Vzz_1e21_V_per_m2": -2.42, "asymmetry": 0.65, "Vzz_axis": "towards a neighbouring Ta", "isotope": "17O", "quadrupole_coupling_size_MHz": 1.5, "highest_NQR_line_MHz": 0.42}, "O3": {"Vzz_1e21_V_per_m2": 4.63, "asymmetry": 0.41, "Vzz_axis": "at 88° to its shortest bond (to Ta)", "isotope": "17O", "quadrupole_coupling_size_MHz": 2.87, "highest_NQR_line_MHz": 0.834}}}, "ground_state": {"method": "r²SCAN", "program": "dft", "energy_above_hull_meV_per_atom": 77, "magnetic_order": "ferromagnetic", "kind_of_order_is_decided_in_this_method": false}, "notes_on_the_results": {"notes": ["By Löwdin's projections, O1's p orbital along the axis of Vzz holds 1.57 electrons, and the two across it 1.67 each on average; O2's p orbital along the axis of Vzz holds 1.68 electrons, and the two across it 1.63 each on average; O3's p orbital along the axis of Vzz holds 1.55 electrons, and the two across it 1.68 each on average. These counts move charge from anions to cations, so they compare only between sites with like neighbours, and to about 0.03 electron. In our tests an imbalance of under 0.2 electron followed the gradient poorly.", "At Ba, Sr and Ta, a coarser mesh of k-points may change the gradient by up to a quarter, or by 0.04 × 10²¹ V/m² where it is small.", "Where the asymmetry is near 1, Vzz's sign and axis say little.", "The remaining notes are on the crystal's structure and ground state.", "The magnetic order is undecided, since the lowest states are too close to rank with confidence.", "The crystal's carriers and moments are those of holes in its anions' p bands. A functional without exact exchange spreads such holes too far, and so can a hybrid on the same symmetric structure. A real crystal would probably trap them, on single anions or in bonds between two, and not be a magnetic metal."]}, "run_times": {"this_property": ["r²SCAN single point with electric field gradients, 2 runs (20 atoms, spin-polarised): 61 s (280 k-points) and 2.5 min (576 k-points) on 16 vCPUs (AMD EPYC).", "r²SCAN single point (20 atoms, 280 k-points, spin-polarised): 78 s on 16 vCPUs (AMD EPYC).", "Together these used 76 vCPU-minutes."]}}